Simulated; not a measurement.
{"formula": "Ta2IrTe6", "space_group": "C2/m", "property": "optical response and colour of a metal", "method": {"name": "r²SCAN+rVV10", "program": "dft", "known_error": "In our tests on 21 metals, its reflectance near 633 nm missed the measured one by 4 percentage points in the median, but by 19 to 28 in copper, TiN and AuAl₂, and in an earlier test by 38 in VN."}, "notes": ["The spectrum is that of independent particles, without local fields or spin–orbit coupling. The free electrons' damping isn't calculated, but taken as 0.1 eV. The transitions between bands are smeared by 0.1 eV, and their lifetimes, which would smooth peaks and dips, are left out.", "A reflectance is a flat surface's at normal incidence, and the colour is that of its mirror reflection in daylight. They and ε are means over polarisations. The film is free-standing and has that mean ε, and the sunlight is AM1.5G. The sphere is far smaller than the wavelength, and a value for a range is a mean over photon energy. The dip is the lowest clear local minimum from 390 to 750 nm, and its place is only rough.", "Local fields would change ε most for light polarised perpendicular to its layers.", "The lowest plasmon is taken as the first energy at which ε₁ rises through zero with an ε₂ under 2, or under 5 if that zero is sharp. The strongest peak of energy loss can lie far higher. Over 8 eV ε₁ often grazes zero, so the plasmon can be many eV wide, and another zero could have counted. Its energy hasn't been tested against measurement."], "structure": {"cell": {"a": 15.069, "b": 3.637, "c": 9.053, "beta": 105.01}, "sites": [["Ir", "2a", 0, 0, 0], ["Ta", "4i", 0.3159, 0, 0.621], ["Te", "4i", 0.1282, 0, 0.5692], ["Te", "4i", 0.1796, 0, 0.133], ["Te", "4i", 0.4948, 0, 0.2085]], "relaxed_in": "r²SCAN+rVV10", "starting_structure": "a calculated one from the Alexandria database"}, "values": {"unscreened_plasma_energy_of_free_electrons_eV": 2.88, "least_unscreened_plasma_energy_over_polarisations_eV": 1.71, "polarisation_of_plasmon_and_onset": "in the direction in which the crystal conducts best", "lowest_plasmon_eV": 18.74, "interband_onset_eV": null, "reflectance_percent": {"450 nm": 37, "550 nm": 33, "633 nm": 32, "650 nm": 32}, "permittivity_at_633_nm": {"ε1": 4.8, "ε2": 7.0}, "dip_in_reflectance": {"wavelength_nm": 640, "reflectance_percent": 32}, "interband_ε2": {"0.5 eV": 53, "0.75 eV": 31, "1 eV": 20, "1.25 eV": 14, "1.5 eV": 11, "2 eV": 6.9, "3 eV": 9.5, "5 eV": 11}, "colour_CIELAB": {"L*": 64, "a*": 1, "b*": -4, "C*": 4}, "sunlight_absorbed_by_an_opaque_piece_percent": 56, "daylight_through_a_10_nm_film_percent": 46, "width_of_hyperbolic_range_eV": 0.0, "absorption_of_a_small_sphere_in_water_um2_per_um3": {"400 to 700 nm": 13, "700 to 1350 nm": 9.4}, "mean_interband_ε2_from_800_to_2500_nm": 23}, "ground_state": {"method": "r²SCAN+rVV10", "program": "dft", "energy_above_hull_meV_per_atom": 87, "magnetic_order": "none"}, "notes_on_the_results": {"notes": ["The free electrons' plasma energy is 2.88 eV (4.0 along b, 2.4 nearly perpendicular to the ab plane and 1.7 at 4° from a). The plasmon is given for light polarised in the direction in which the crystal conducts best. That polarisation's ε₁ first rises through zero at 1.95 eV, but with an ε₂ of 8.9 that is too damped to count as a plasmon. The lowest zero that is sharp, or has little loss, is the plasmon at 18.74 eV.", "Up to 8 eV, the mean ε₂ of the transitions between bands has a local peak of 12 at 4.7 eV. For light polarised in the direction in which the crystal conducts best, the ε₂ of the transitions between bands is already over 1 at 0.3 eV, the lowest energy that is looked at, so no onset is given. A clear window, in which it stays under 1 just above the plasmon, is looked for only where the plasmon lies under 5 eV.", "At 633 nm, by axis, ε is 0.09 + 8.9i along b, 5.9 + 5.5i at 36° from a and 8.3 + 6.5i at 51° from c. Depending on the polarisation, the reflectance runs from 26 to 40%, a contrast of 14 points.", "Between 0.5 and 5 eV, a small sphere of it in water absorbs with its most prominent peak at 1.80 eV, where its cross-section for each volume is 14 μm² per μm³ and ε is −2.3 + 9.1i for the polarisation that absorbs most. By 5 eV that cross-section has risen further, to 44. The sphere's plasmon needs ε₁ near −3.5 and a small ε₂.", "From 0.3 eV, the lowest energy that is looked at, to 1.94 eV, ε₁ is negative for one polarisation and positive for another, and that is the widest of several such stretches. But to count as hyperbolic it has to be larger in size than ε₂ in both, and no such range is 0.05 eV wide. Within that stretch it comes nearest at 1.54 eV, where ε is −6.9 + 13i along b and 3.7 + 6.7i at 9° from a."]}, "run_times": {"this_property": ["r²SCAN+rVV10 single point with independent-particle optics (9 atoms, 288 k-points, 144-point k-mesh for the optics, 152 bands, k·p interpolation between the k-points): 35 s on 16 vCPUs (AMD EPYC)."]}}